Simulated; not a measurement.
{"formula": "Zr8Ta", "space_group": "I4/mmm", "property": "orbital make-up of the electronic states", "method": {"name": "r²SCAN, with Löwdin's projections of the states", "program": "our DFT code", "known_error": "In our tests on 61 crystals, our DFT code and VASP agreed within 0.05 eV on a centre and 1 point on a share nine times in ten, but another choice of orbitals often changes a share by 10 to 60% of itself, and typically moves a centre by 0.1 eV, or by 0.3 for an early metal's d and 0.7 for a metal's p."}, "notes": ["Our DFT code projects the states on free atoms' orbitals, made orthogonal by Löwdin's method, and our own script averages over energy, so counts and shares are approximate.", "A shell's centre is the mean energy of the middle 80% of its filled states, over all its element's atoms, and its marks are the means around their 10% and 90% points. Its count includes its share of the bonds, so a formally empty shell has one too.", "Energies are from the Fermi level, and states are counted down to −17 eV. A shell may have gaps between its marks, so its centre is a mean and needn't be a level. Weight in a distant band can pull a mark far out, and the centre too.", "Densities of states are of both spins, and are converged to about 5%, except beside narrow peaks and in dips. Those at the Fermi level are averaged over about 0.1 eV, so beside a steep edge they take in its tail.", "The rest of the states lies in shells that aren't named, such as most elements' outer s, or in no orbital, as between the atoms. Most metals' empty p shells aren't projected on, so their neighbours' counts and shares take in part of that weight.", "These states are calculated without spin–orbit coupling, which would split Ta 5d."], "structure": {"cell": {"a": 9.554, "c": 4.476}, "sites": [["Zr", "8h", 0.3381, 0.3381, 0], ["Zr", "8i", 0.3301, 0, 0], ["Ta", "2a", 0, 0, 0]], "relaxed_in": "r²SCAN", "starting_structure": "a calculated one from the Alexandria database"}, "values": {"filled_shells": {"Zr 4d": {"electrons_per_atom": 3.1, "centre_eV": -1.46, "lower_mark_eV": -2.8, "upper_mark_eV": -0.2}, "Ta 5d": {"electrons_per_atom": 3.9, "centre_eV": -1.61, "lower_mark_eV": -2.8, "upper_mark_eV": -0.4}}, "states_at_the_fermi_level_per_eV_per_atom": 1.44, "mean_states_per_eV_per_atom_in_ranges_from_the_fermi_level": {"−1.5 to 0 eV": 1.19, "−0.3 to 0 eV": 1.46, "0 to 0.3 eV": 1.45, "0 to 1.5 eV": 1.35}, "shares_at_the_fermi_level_percent": {"Zr 4d": 76, "Ta 5d": 9, "the rest": 15}, "states_at_the_fermi_level_per_eV_per_atom_of_its_element": {"Zr 4d": 1.23, "Ta 5d": 1.18}}, "ground_state": {"method": "r²SCAN", "program": "our DFT code", "energy_above_hull_meV_per_atom": 124, "magnetic_order": "none"}, "notes_on_the_results": {"notes": ["Within 1.5 eV of the Fermi level the density of states, per eV and atom and averaged over about 0.1 eV, is highest (1.59) at +1.40 eV. Within 1.5 eV of the Fermi level it is lowest (0.96) at −0.80 eV."]}, "run_times": {"this_property": ["Our DFT code, r²SCAN single point with density of states (9 atoms, 9×9×9 k-mesh, 16×16×16 k-mesh for the density of states): 28 s on 16 vCPUs (AMD EPYC)."]}}